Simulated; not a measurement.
{"formula": "SrBi2Ta2O9", "space_group": "Cmc2_1", "property": "core-level binding energy in X-ray photoemission", "of": {"line": "Ta 4f7/2"}, "method": {"name": "HSE06 without the valence electrons' spin–orbit coupling, with a core electron taken out of one atom in a supercell of 112 atoms, and the valence electrons relaxed (ΔSCF)", "program": "dft", "known_error": "In our tests without moments, this calculation in HSE06 put 15 measured lines of elements past Ti too low by 0.4 to 2.8 eV, so only differences between one element's crystals should be set against measurements."}, "notes": ["The hole leaves the supercell charged. The DFT code adds 0.34 eV for its periodic images, with the electrons' permittivity of 5.1 to 5.2 that it gives in r²SCAN.", "Counted from the valence band's top, an energy tells as much of that top as of the atom's charge, and a spectrum that is counted from the Fermi level would lie higher.", "By the DFT code's own estimate, its PAW data for the atom with the hole could move these energies by up to 0.25 eV.", "The energies are the calculation's own, with no measured line to set their scale. In the supercell, the DFT code's search for a lower state of the electrons was off. Satellites, vibrations and surfaces are left out."], "structure": {"cell": {"a": 25.136, "b": 5.553, "c": 5.558}, "sites": [["Sr", "4a", 0, 0.2479, 0], ["Bi", "8b", 0.1999, 0.2819, 0.0865], ["Ta", "8b", 0.0833, 0.2521, 0.4971], ["O", "4a", 0, 0.2068, 0.4828], ["O", "8b", 0.0675, 0.491, 0.7453], ["O", "8b", 0.0836, 0.0132, 0.2252], ["O", "8b", 0.1567, 0.317, 0.4772], ["O", "8b", 0.2502, 0.0203, 0.2954]], "relaxed_in": "r²SCAN", "starting_structure": "a measured one from the Crystallography Open Database"}, "values": {"binding_energy_from_the_valence_band_top_eV": 22.85, "counted_from": "the valence band's top"}, "ground_state": {"method": "r²SCAN", "program": "dft", "energy_above_hull_meV_per_atom": 0, "magnetic_order": "none"}, "notes_on_the_results": {"notes": ["The same calculation in plain r²SCAN gives 23.81 eV. Part of that difference is the core's own, and alike in all of the element's crystals.", "The remaining notes are on the crystal's structure and ground state.", "Without spin–orbit coupling, a wide gap in r²SCAN of an oxide of Bi is typically within about 10% of the measured edge of absorption."]}, "run_times": {"this_property": ["HSE06 single point (28 atoms, 16 k-points): 45 s on 16 vCPUs (AMD EPYC).", "r²SCAN DFPT permittivity and Born charges with their ground state (28 atoms, 60 k-points, further k-points of its own for the field's response): 49 s on 16 vCPUs (AMD EPYC).", "pydefect, image-charge correction: 2 s on 4 vCPUs (AMD EPYC).", "HSE06 ΔSCF core-level binding energy from a ground state and a spin-polarised core-hole run (112 atoms, 4 k-points): 76 min on 32 vCPUs (Intel Xeon).", "r²SCAN single point (28 atoms, 16 k-points): 13 s on 4 vCPUs (AMD EPYC).", "r²SCAN ΔSCF core-level binding energy from a ground state and a spin-polarised core-hole run (112 atoms, 4 k-points): 2.2 min on 16 vCPUs (AMD EPYC).", "Together these used 42 vCPU-hours."]}}